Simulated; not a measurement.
{"formula": "Gd(SO3)F", "space_group": "P2_1/m", "property": "relaxed structure and formation energy", "method": {"name": "r²SCAN", "program": "dft", "known_error": "On oxides and halides in our tests, it missed measured formation enthalpies by 0.07 eV per atom and volumes by 1% on average. Its competing phases and elements may have used any of our builds. Put on one zero, their energies agreed within 0.13 meV per atom in nine of ten, but about one magnetic run in fifty ended in another state."}, "notes": ["A learned potential took the relaxation's first steps, and DFT finished it. No distortion of lower symmetry was looked for, except any that an order of spins or orbitals brings, so the crystal may be unstable against one.", "The hull is built from a list of measured and predicted phases of these elements, in the same method. Most of those were relaxed by a learned potential and then loosely by DFT, which in a few left the potential's cell as it was.", "A label such as O1 counts that element's sites, in the structure's order.", "Our list of phases has no other structure of this formula, so none was compared.", "The gap in r²SCAN is typically 20 to 30% too narrow, by our tests.", "r²SCAN can choose the wrong magnetic order, or give one to a crystal that really has none."], "caution": "Some of these results are doubtful; see the notes after them.", "values": {"formation_energy_eV_per_atom": -2.707, "energy_above_hull_meV_per_atom": 86, "cohesive_energy_eV_per_atom": 5.44, "band_gap_eV": 3.9, "gap_is_direct": false, "least_direct_gap_eV": 3.93, "density_g_per_cm3": 4.23, "volume_Å3_per_atom": 16.76, "magnetic_order": "ferromagnetic", "kind_of_order_is_decided_in_this_method": false, "net_moment_μB_per_formula_unit": 7.0, "dimensions_of_bonding": 3, "is_polar": false, "nearest_neighbours_Å": {"S–O": 1.5, "Gd–F": 2.22}, "neighbours": {"Gd": "2 F at 2.22 and 2.24 Å and 5 O (1 at 2.29, 2 at 2.34 and 2 at 2.44 Å) [distorted GdF₂O₅ pentagonal bipyramid]", "S": "3 O (1 at 1.50 and 2 at 1.56 Å)", "O1": "1 S at 1.50 Å and 1 Gd at 2.29 Å", "O2": "1 S at 1.56 Å and 2 Gd at 2.34 and 2.44 Å", "F": "2 Gd at 2.22 and 2.24 Å (179° apart)"}, "shortest_distances_of_other_pairs_Å": {"Gd–Gd": 3.97}, "lowest_mixture_of_other_formulas": [{"formula": "Gd(SO4)F", "space_group": "Pnma", "share_of_atoms": 0.583, "formation_energy_eV_per_atom": -2.703, "structure_is_from": "the Materials Project"}, {"formula": "Gd2O2(SO4)", "space_group": "C2/c", "share_of_atoms": 0.25, "formation_energy_eV_per_atom": -2.904, "structure_is_by_analogy": true}, {"formula": "GdF3", "space_group": "Pnma", "share_of_atoms": 0.111, "formation_energy_eV_per_atom": -4.412, "structure_is_by_analogy": true}, {"formula": "S", "share_of_atoms": 0.056}], "energy_above_that_mixture_meV_per_atom": 86}, "structure": {"cell": {"a": 4.458, "b": 6.99, "c": 6.482, "beta": 95.27}, "sites": [["Gd", "2e", 0.0359, 0.25, 0.1454], ["S", "2e", 0.8291, 0.25, 0.6666], ["O", "2e", 0.0401, 0.25, 0.4987], ["O", "4f", 0.0623, 0.5827, 0.1849], ["F", "2e", 0.5336, 0.25, 0.1428]], "relaxed_in": "r²SCAN", "before_relaxation": {"source": "a calculated one, made by putting other elements into a structure from the Materials Project or the Crystallography Open Database and relaxing it with the learned potential PET-OMat", "space_group": "P2_1/m", "cell": {"a": 4.487, "b": 7.054, "c": 6.545, "beta": 95.53}, "sites": [["Gd", "2e", 0.0276, 0.25, 0.1475], ["S", "2e", 0.8302, 0.25, 0.6672], ["O", "2e", 0.0421, 0.25, 0.5006], ["O", "4f", 0.0612, 0.5829, 0.1837], ["F", "2e", 0.5257, 0.25, 0.1464]]}}, "notes_on_the_results": {"notes": ["The lowest orders that were compared lie within 1 meV per magnetic atom of each other, so in this method the crystal would order only below about 10 K, if at all, unless other pairs of spins couple more strongly.", "Through its 5 O and 2 F, Gd shares edges with 2 Gd and 1 S, and corners with 2 Gd and 3 S. Through its 3 O, S shares an edge with 1 Gd, and corners with 3 Gd.", "The formation energy is relative to ferromagnetic hcp Gd, orthorhombic S₈, O₂ molecules and F₂ molecules.", "The magnetic order is undecided, since the lowest states are too close to rank with confidence.", "The band gap runs from the top of the valence bands at a point near k = (0.5, 0.22, −0.06) in the majority spin to the bottom of the conduction bands at the zone-boundary point k = (0.5, 0, 0) in the other. At their nearest, the two edges' k-points lie 0.20 Å⁻¹ apart. The least direct gap within one spin lies at the zone-boundary point k = (0.5, 0, 0). Here k is in the reciprocal axes of the conventional cell."]}, "run_times": {"relaxation_and_ground_state": ["r²SCAN single point, 12 runs (spin-polarised): from 7 s (12 atoms, 54 k-points, light settings) to 22 s (24 atoms, 24 k-points, light settings) on 4 vCPUs, summing to 2.3 min.", "r²SCAN single point, 6 runs (spin-polarised): from 6 s (24 atoms, 24 k-points, light settings) to 34 s (12 atoms, 192 k-points) on 16 vCPUs, summing to 88 s.", "r²SCAN relaxation (12 atoms, 48 k-points, spin-polarised, 6 steps): 15 s on 16 vCPUs (Intel Xeon).", "r²SCAN single point with band energies, 3 runs (12 atoms, 192 k-points, spin-polarised): from 17 s (bands at 17 k-points) to 22 s (bands at 54 k-points) on 16 vCPUs (Intel Xeon), summing to 60 s.", "Together these used 53 vCPU-minutes."]}}